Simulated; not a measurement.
{"defect": "Ti in place of Si", "passivant": "H", "place": "3.2 Å into the Si₀.₇₅Ge₀.₂₅ from interface 1, the upper (001) face of Si₀.₇₅Ge₀.₂₅ under SiO₂", "stack": "HfO₂/SiO₂ on Si₀.₇₅Ge₀.₂₅(001)", "series": ["H beside an impurity on one Si site of Si₀.₇₅Ge₀.₂₅ (at Si77) in a stack of HfO₂/SiO₂ on Si₀.₇₅Ge₀.₂₅(001), by the impurity"], "model": "The clean cell has 289 atoms and is 10.9 × 10.9 Å in the plane. It repeats 16 Å of Si₀.₇₅Ge₀.₂₅, 6 Å of amorphous SiO₂, 10 Å of amorphous HfO₂ and 6 Å of amorphous SiO₂, with no vacuum. The cell is a periodic stack of 16 Å of Si₀.₇₅Ge₀.₂₅(001), at Si's r²SCAN lattice in the plane, and 10 Å of amorphous HfO₂, of about 9.5 g/cm³, with 6 Å of amorphous SiO₂ between them on each side. The alloy is ordered, and its outermost plane on each face is all Si. The channel's two faces have 24 Si–O and 4 Si–H bonds, and 2 Si–Si between their own atoms. The film has just enough oxygen to close every shell. The learned potentials NEP89 and PET-MAD melted the film and cooled it over about 160 ps, with restraints that kept the faces' chosen bonds, the layers and a small dipole, and kept it from crystallising. It was chosen from several such quenches for a clean gap and a weak field in the channel, in r²SCAN, as HfO₂/SiO₂ on Si(001), whose elements were then changed. r²SCAN made and undid 12 defects in it, to let it settle, and relaxed its atoms and its period. A real interface has many local structures, and this is only one model.", "method": "Plane-wave PAW DFT in our DFT code, with waves that fade out about a cutoff of 510 eV and end at 561, the one k-point (¼, ¼, ¼) and 0.01 eV of Gaussian smearing. The meta-GGA r²SCAN and the screened hybrid HSE06 each relaxed all the atoms, at a fixed lattice. The learned potential PET-MAD, which knows no charge, relaxed 46 starts of the bare defect and 74 with the passivant, and proposed their forms. Rough neutral single points, and then the relaxed states' orbitals, suggested which charges could be stable with the Fermi level between about -0.2 and 1.2 eV on HSE06's scale below. No charge past ±4 was tried, nor past ±2 in a cell that differs from the clean one only by an O atom or an added H. r²SCAN relaxed the likeliest forms, and any that were built by rule, with the charge +2, +1, 0, −1, −2, −3 or −4 when bare and +3, +2, +1, 0, −1, −2, −3 or −4 with the passivant. In each charge that the bare defect or the passivated one held, it also relaxed any new form among the lowest two that another learned potential found from those forms and 32 or more distortions. For the bare and the passivated defect that search had two rounds, whose starts and forms are counted together, repeats included. The second had more and other distortions, and handed up to twice as many forms to r²SCAN. HSE06 relaxed the lowest of them, and further starts. Each charge's lowest state was then solved again with a free spin and a search for lower electronic states. A charge counts only if it stays at the defect, and its periodic images are removed by this study's own solution of Komsa and Pasquarello's model for layered dielectrics. The single points are only of the charges that HSE06 holds. So small a cell can't show a shallow level. A layer's band edges are calculated apart, in the same functional on a k-mesh, and lined up by the potential at its inner atoms. They are the bulk material's, and lack a thin layer's confinement, though a monolayer's are those of the lone sheet. A crystal's have r²SCAN's shift from spin–orbit coupling, which nothing else has, and a glass's lie in the tails of its bands. No energy has vibrations or temperature.", "known_errors": "Against 10 measured activation energies of H₂'s reaction with dangling bonds and of the H's loss, with zero-point terms, HSE06 was 0.35 eV off on average (16% of their size). That missed our marks, but beat predicting no change between like cases. The others' mean misses were: HISS 0.36 eV (17%), r²SCAN 0.39 eV (18%). At the Si and Ge of a channel, its barriers counted from H₂ in the gas were on average 0.33 eV too low (21%), and its energies to free an H atom 0.48 eV too high (18%). Some of the measured barriers count from H₂ dissolved in the oxide, which could move that first error by 0.1 eV (6%) either way. Those are all in Si, SiGe, SiC or SiO₂, and no other material's, passivant's or step's energy was checked. r²SCAN's anharmonic X–H stretches were on average 2.6% from 12 measured ones, some of them on free surfaces. That failed our check, as it did no better between like cases than predicting no change. Against 10 measured levels of dangling bonds at Si and SiC under SiO₂, HSE06 was 0.58 eV off on average (28% of the gap). That failed our check, as it did no better between like cases than predicting no change. On Si its +1/0 levels were on average 0.31 eV too low (28%), and its 0/−1 levels 0.13 eV too high (12%). On SiC those of a C adatom over a second-layer C, which may not be the measured centre, were 2.01 eV too high (62%). Against 46 measured levels of main-group defects in bulk crystals, placed in the middle of such stacks' channels, HSE06 gave a value for 43, and was 0.13 eV off on average (7% of the gap). That missed our marks, but beat predicting no change between like cases. Against 24 measured levels of transition metals placed likewise, HSE06 was 0.18 eV off on average (13% of the gap). That passed our check. Against 9 measured levels in insulators, which are less surely assigned, HSE06 gave a value for 7, and was 0.54 eV off on average (8% of the insulator's calculated gap), mostly too low. That missed our marks, but beat predicting no change between like cases. Against 36 measured valence offsets at insulators, HSE06 was 0.73 eV off on average (36% of their size), mostly too low. That missed our marks, but beat predicting no change between like cases. HSE06's isotropic hyperfine couplings were a median of 22% from 9 measured ones. That missed our marks, but beat predicting no change between like cases. This stack's HSE06 barrier for holes from amorphous HfO₂ into amorphous SiO₂, as a mean over its interfaces, is 0.54 eV (53%) under the median of 2 laboratories' measurements. A 4×4 k-mesh moved r²SCAN's formation energies of seven defects by up to 0.03 eV (about 1%) in a stack on Si that is 12 Å wide, and a Si vacancy's by 0.18 eV (about 5%) in one of 11 Å. The search for forms had one round unless the method says two, and it can miss a lower one, above all in a glass. After one round, a harder search put some charge over 0.1 eV lower in r²SCAN in 18 of 70 random defects, by 0.55 eV on average (19% of those formation energies) and up to 1.3. After two, a third round did so in 8 of 50 others, by 0.47 eV on average (23% of those formation energies) and up to 1.0. A state with fewer than two unpaired electrons had our DFT code's light search for lower electronic states, and its standard one lowered none of 180 such states. In 139 defects, VASP's r²SCAN levels on the same structures differed by 0.02 eV on average (0.8% of the first layer's HSE06 gap). In 73 cases drawn at random, a wider search from another seed found a passivated form over 0.1 eV lower in r²SCAN for 21, by up to 3.44 eV (74% of its binding energy). In 69 cases, VASP's r²SCAN binding energy on the same structures differed by 0.03 eV on average (0.5%).", "notes": ["In HSE06's charge +1 and 0 the passivant isn't bonded to Ti290, as it is in the rest. A level between the two sorts moves the passivant, which may have a barrier.", "The lone interstitial: In HSE06's charge +1 it brings the new bonds Si39–H290 and Si47–H290. In HSE06's charge −1 it brings the new bond Si52–H290.", "With the passivant: In HSE06 these atoms have left their sites in the clean stack, by up to 2.1 Å: in charge +1 and 0, Ti290. The energies and levels of such a charge include that rearrangement."], "conventions": "Edges, levels and orbitals count from each functional's own valence edge of Si₀.₇₅Ge₀.₂₅, where that layer comes nearest to the bare defect, though a lone interstitial inside that layer counts from the edge at its own place. A built-in field makes that edge vary with depth, which moves any energy that changes the charge. A binding energy is what it takes to remove the passivant, and a reaction energy is negative where passivation gives energy off. An energy at an edge or at mid-gap has the Fermi level there in Si₀.₇₅Ge₀.₂₅, and each defect in its lowest held charge. Atoms keep their numbers in the clean stack, added ones follow those, and z runs across the layers. Each near atom is at its periodic image nearest the defect, so a bond may cross the cell's edge. An IAO charge is an atom's charge in our DFT code's intrinsic atomic orbitals.", "band_edges_eV": {"HSE06": {"Si₀.₇₅Ge₀.₂₅": {"valence": 0.0, "conduction": 0.91}, "amorphous SiO₂": {"valence": -4.23, "conduction": 3.24}, "amorphous HfO₂": {"valence": -3.47, "conduction": 2.09}}, "HISS": {"Si₀.₇₅Ge₀.₂₅": {"valence": 0.0, "conduction": 1.17}, "amorphous SiO₂": {"valence": -4.74, "conduction": 3.8}, "amorphous HfO₂": {"valence": -3.92, "conduction": 2.44}}, "TASK": {"Si₀.₇₅Ge₀.₂₅": {"valence": 0.0, "conduction": 0.84}, "amorphous SiO₂": {"valence": -4.0, "conduction": 4.5}, "amorphous HfO₂": {"valence": -3.2, "conduction": 2.12}}, "r²SCAN": {"Si₀.₇₅Ge₀.₂₅": {"valence": 0.0, "conduction": 0.57}, "amorphous SiO₂": {"valence": -3.61, "conduction": 2.75}, "amorphous HfO₂": {"valence": -2.93, "conduction": 1.52}}, "G₀W₀ from HSE06, in the bulk crystal, on HSE06's scale, with no like correction to the defect's levels": {"known_error": "G₀W₀'s edges aren't shown to be better than the hybrids'. It has no vertex terms or vibrations, its gap of Si is 1.41 eV, or 26% over the 1.12 measured at room temperature, and a start from r²SCAN made seven crystals' gaps 6 to 15% narrower.", "Si₀.₇₅Ge₀.₂₅": {"valence": -0.55, "conduction": 0.63}}}, "binding_energy_eV": {"against a free H atom": {"with both in charge 0": {"HSE06": 2.15, "HISS": 2.1, "r²SCAN": 2.13}, "with both in charge −1": {"HSE06": 2.22, "HISS": 2.03, "r²SCAN": 2.37}, "at the valence edge": {"HSE06": 2.42, "HISS": 2.37, "r²SCAN": 2.33}, "at mid-gap": {"HSE06": 2.2, "HISS": 2.03, "r²SCAN": 2.25}, "at the conduction edge": {"HSE06": 2.22, "HISS": 2.03, "r²SCAN": 2.37}}, "against interstitial H, as found at one place 6.6 Å into the Si₀.₇₅Ge₀.₂₅": {"at the valence edge, where HSE06 gives that the charge +1": {"HSE06": 1.23, "r²SCAN": 1.23}, "at mid-gap, where HSE06 gives that the charge +1": {"HSE06": 1.46, "r²SCAN": 1.44}, "at the conduction edge, where HSE06 gives that the charge −1": {"HSE06": 1.11, "r²SCAN": 1.3}}}, "reaction_energy_at_mid-gap_eV": {"exchanging atoms with H₂ molecules": {"HSE06": 0.07, "HISS": 0.23, "r²SCAN": 0.09}}, "effect on the gap of Si₀.₇₅Ge₀.₂₅": {"bare, it has a deep level in the gap; with the passivant, it has a deep level in the gap": ["HSE06", "HISS", "TASK", "r²SCAN"]}, "lowest_held_charges_as_the_Fermi_level_rises_through_that_gap": {"bare": {"HSE06": ["0", "−1"], "HISS": ["0", "−1"], "TASK": ["0", "−1"], "r²SCAN": ["0", "−1"]}, "passivated": {"HSE06": ["+1", "0", "−1"], "HISS": ["+1", "0", "−1"], "TASK": ["+1", "−1"], "r²SCAN": ["+1", "−1"]}}, "charge_transition_levels_eV": {"bare": {"0/−1": {"HSE06": 0.48, "HISS": 0.5, "TASK": 0.55, "r²SCAN": 0.41}}, "passivated": {"+1/0": {"HSE06": 0.28, "HISS": 0.27, "TASK": 0.23, "r²SCAN": 0.19}, "+1/−1": {"HSE06": 0.34, "HISS": 0.42, "TASK": 0.19, "r²SCAN": 0.18}, "0/−1": {"HSE06": 0.4, "HISS": 0.57, "TASK": 0.16, "r²SCAN": 0.17}}}, "agreement_of_the_functionals": {"spread_of_the_binding_energy_at_mid-gap": "0.22 eV, or 10% of HSE06's binding energy", "all_give_the_reaction_with_the_elements_one_sign": true}, "bare_at_mid-gap_in_HSE06": [{"charge": "0", "net_spin_moment_mu_B": 0, "atoms": [{"atom": "Ti290", "bonds_angstrom": {"Si69": 2.493, "Si82": 2.505, "Si85": 2.514, "Si66": 2.521}, "bond_angles_degrees": [99.9, 108.7, 110.5, 110.7, 111.9, 114.8], "iao_charge": 0.96}], "new_bonds_angstrom": {"Si66–Ti290": 2.52, "Si69–Ti290": 2.49, "Si82–Ti290": 2.5, "Si85–Ti290": 2.51}, "largest_move_of_a_host_atom_angstrom": {"within 5 Å": 0.22, "beyond": 0.2}, "localised_orbitals": [{"eV": 1.1, "spin": "both", "filling": 0.0, "share_on_the_near_atoms": 0.71, "largest_shares": {"Ti290": 0.46}}, {"eV": 1.18, "spin": "both", "filling": 0.0, "share_on_the_near_atoms": 0.61, "largest_shares": {"Ti290": 0.33}}, {"eV": 1.43, "spin": "both", "filling": 0.0, "share_on_the_near_atoms": 0.67, "largest_shares": {"Ti290": 0.37}}], "included_correction_for_periodic_images_eV": 0.0}], "passivated_in_HSE06": [{"charge": "+1", "net_spin_moment_mu_B": 0, "atoms": [{"atom": "Ti290", "bonds_angstrom": {"Si69": 2.47, "Si66": 2.514, "Si82": 2.521, "Ge74": 2.566, "Si61": 2.595, "Si58": 2.626, "Si50": 2.947, "Si68": 2.965, "Si65": 3.05}, "iao_charge": 0.75}, {"atom": "H291", "bonds_angstrom": {"Si85": 1.488}, "iao_charge": -0.07}], "new_bonds_angstrom": {"Si50–Ti290": 2.95, "Si58–Ti290": 2.63, "Si61–Ti290": 2.59, "Si65–Ti290": 3.05, "Si66–Ti290": 2.51, "Si68–Ti290": 2.96, "Si69–Ti290": 2.47, "Ge74–Ti290": 2.57, "Si82–Ti290": 2.52, "Si85–H291": 1.49}, "largest_move_of_a_host_atom_angstrom": {"within 5 Å": 0.23, "beyond": 0.1}, "localised_orbitals": [{"eV": 0.61, "spin": "both", "filling": 0.0, "share_on_the_near_atoms": 0.71, "largest_shares": {"Ti290": 0.36}}, {"eV": 0.66, "spin": "both", "filling": 0.0, "share_on_the_near_atoms": 0.7, "largest_shares": {"Ti290": 0.37}}, {"eV": 1.05, "spin": "both", "filling": 0.0, "share_on_the_near_atoms": 0.54, "largest_shares": {"Ti290": 0.24, "Si50": 0.04, "Si58": 0.04, "Si61": 0.04}}], "included_correction_for_periodic_images_eV": -0.1}, {"charge": "0", "net_spin_moment_mu_B": 1, "atoms": [{"atom": "Ti290", "bonds_angstrom": {"Si66": 2.481, "Si69": 2.497, "Si82": 2.553, "Ge74": 2.581, "Si61": 2.632, "Si58": 2.633, "Si50": 2.938, "Si68": 2.993, "Si65": 3.01}, "iao_charge": 0.68}, {"atom": "H291", "bonds_angstrom": {"Si85": 1.488}, "iao_charge": -0.06}], "new_bonds_angstrom": {"Si50–Ti290": 2.94, "Si58–Ti290": 2.63, "Si61–Ti290": 2.63, "Si65–Ti290": 3.01, "Si66–Ti290": 2.48, "Si68–Ti290": 2.99, "Si69–Ti290": 2.5, "Ge74–Ti290": 2.58, "Si82–Ti290": 2.55, "Si85–H291": 1.49}, "largest_move_of_a_host_atom_angstrom": {"within 5 Å": 0.2, "beyond": 0.09}, "hirshfeld_spins": {"Ti290": 0.75}, "hyperfine_couplings_MHz": [{"atom": "Si66", "isotope": "Si-29", "isotropic": 66.4, "principal_values": [60.9, 63.6, 74.8]}, {"atom": "Ti290", "isotope": "Ti-47", "isotropic": 13.4, "principal_values": [4.2, 5.6, 30.5]}, {"atom": "Si61", "isotope": "Si-29", "isotropic": 23.5, "principal_values": [20.7, 24.3, 25.4]}, {"atom": "Si68", "isotope": "Si-29", "isotropic": -6.2, "principal_values": [-15.8, -1.7, -1.2]}], "localised_orbitals": [{"eV": -0.26, "spin": "up", "filling": 1.0, "share_on_the_near_atoms": 0.45, "largest_shares": {"Ti290": 0.22}}, {"eV": -0.01, "spin": "up", "filling": 1.0, "share_on_the_near_atoms": 0.56, "largest_shares": {"Ti290": 0.26}}, {"eV": 1.19, "spin": "up", "filling": 0.0, "share_on_the_near_atoms": 0.57, "largest_shares": {"Ti290": 0.24, "Si66": 0.04, "Si50": 0.04, "Si69": 0.04}}], "included_correction_for_periodic_images_eV": 0.0}, {"charge": "−1", "net_spin_moment_mu_B": 0, "atoms": [{"atom": "Ti290", "bonds_angstrom": {"H291": 1.706, "Si85": 2.471, "Si82": 2.526, "Si66": 2.545}, "bond_angles_degrees": [59.9, 102.6, 111.7, 113.8, 121.2, 124.9], "iao_charge": 0.81}, {"atom": "H291", "bonds_angstrom": {"Ti290": 1.706}, "iao_charge": -0.16}], "new_bonds_angstrom": {"Si66–Ti290": 2.55, "Si82–Ti290": 2.53, "Si85–Ti290": 2.47, "Ti290–H291": 1.71}, "largest_move_of_a_host_atom_angstrom": {"within 5 Å": 0.23, "beyond": 0.25}, "localised_orbitals": [{"eV": -0.33, "spin": "both", "filling": 1.0, "share_on_the_near_atoms": 0.56, "largest_shares": {"Ti290": 0.2, "Si69": 0.1, "Si61": 0.06, "H291": 0.04}}], "included_correction_for_periodic_images_eV": -0.07, "near_atoms_angstrom": {"Ti290": [0.35, 0.33, 0.17], "H291": [2.05, 0.25, 0.14], "Si82": [-1.0, -1.14, 1.72], "Si69": [1.69, -1.15, -1.26], "Si66": [-1.08, 1.77, -1.38], "Si85": [1.67, 1.7, 1.74], "Ge74": [-2.29, -2.27, -0.02], "Si58": [-2.41, 0.36, -2.73], "Si61": [0.39, -2.46, -2.71], "Si90": [-2.73, 0.04, 2.7], "Si78": [3.0, -2.46, 0.2], "Si76": [-2.34, 3.1, 0.1], "Si68": [-0.93, -3.74, -1.29], "Si65": [-3.74, -1.03, -1.42], "Ge80": [2.98, 3.04, 0.16], "Si50": [-1.03, -1.08, -4.0], "Si94": [3.44, 0.6, 2.79], "Si95": [0.56, 3.39, 2.94], "O105": [2.91, -0.21, 4.13]}}], "hydrogen's_vibrations_in_r²SCAN": {"charge": "−1", "stretches_with_only_that_bond's_atoms_moving_per_cm": [{"bond": "Ti290–H291", "length_angstrom": 1.715, "with_H": {"harmonic": 1627, "anharmonic_fundamental": 1572}, "with_D": {"harmonic": 1163, "anharmonic_fundamental": 1135}}], "harmonic_modes_of_its_H_with_all_other_atoms_held_per_cm": [592, 700, 1613], "their_zero_point_energy_eV": {"H": 0.18, "D": 0.127}}, "higher_forms_with_the_passivant": {"charge +1": {"r²SCAN": [{"eV_higher": 0.24, "net_spin_moment_mu_B": 0, "new_bonds_angstrom": {"Si66–Ti290": 2.49, "Si69–Ti290": 2.45, "Ge80–Ti290": 3.17, "Si85–H291": 1.6, "Ti290–H291": 1.86}}, {"eV_higher": 0.39, "net_spin_moment_mu_B": 0, "new_bonds_angstrom": {"Ge53–Ti290": 2.99, "Ge62–Ti290": 2.45, "Si63–Ti290": 2.67, "Si66–Ti290": 2.54, "Si69–Si82": 2.55, "Si69–Ti290": 2.57, "Si70–Ti290": 2.9, "Si71–Ti290": 3.06, "Ge80–Ti290": 2.67, "Si85–H291": 1.55, "Ti290–H291": 1.98}, "broken_bonds_angstrom": {"Ge62–Si69": 3.13}}, {"eV_higher": 0.45, "net_spin_moment_mu_B": 0, "new_bonds_angstrom": {"Si50–Ti290": 2.99, "Si58–Ti290": 2.64, "Si61–Ti290": 2.65, "Si65–Ti290": 2.97, "Si66–H291": 1.58, "Si68–Ti290": 2.94, "Si69–Ti290": 2.53, "Ge74–Ti290": 2.43, "Si82–Si85": 2.61, "Si82–Ti290": 2.62, "Ti290–H291": 1.87}, "broken_bonds_angstrom": {"Ge74–Si82": 3.18}}, {"eV_higher": 0.62, "net_spin_moment_mu_B": 0, "new_bonds_angstrom": {"Si66–H291": 1.58, "Si82–Ti290": 2.45, "Si85–Ti290": 2.47, "Ti290–H291": 1.81}}, {"eV_higher": 0.91, "net_spin_moment_mu_B": 0, "new_bonds_angstrom": {"Si66–Si69": 2.63, "Si69–Ti290": 2.58, "Si78–Ti290": 2.42, "Si82–Ti290": 2.51, "Si85–H291": 1.55, "Si86–Ti290": 2.96, "Ge87–Ti290": 2.86, "Si94–Ti290": 2.92, "Ti290–H291": 1.96}, "broken_bonds_angstrom": {"Si69–Si78": 3.2}}, {"eV_higher": 1.0, "net_spin_moment_mu_B": 0, "new_bonds_angstrom": {"Si78–Ti290": 2.63, "Si82–Ti290": 2.54, "Si86–Ti290": 3.0, "Ge87–Ti290": 3.19, "Si94–Ti290": 2.78, "Ti290–H291": 1.7}}]}, "charge 0": {"HSE06": [{"eV_higher": 0.04, "net_spin_moment_mu_B": 1, "new_bonds_angstrom": {"Si66–Ti290": 2.52, "Si69–H291": 1.62, "Si82–Ti290": 2.55, "Si85–Ti290": 2.49, "Ti290–H291": 1.76}}], "r²SCAN": [{"eV_higher": 0.03, "net_spin_moment_mu_B": 1, "new_bonds_angstrom": {"Si66–Ti290": 2.52, "Si69–H291": 1.65, "Si82–Ti290": 2.48, "Si85–Ti290": 2.56, "Ti290–H291": 1.75}}, {"eV_higher": 0.1, "net_spin_moment_mu_B": 1, "new_bonds_angstrom": {"Si66–Ti290": 2.51, "Si69–Ti290": 2.51, "Si82–Ti290": 2.5, "Si85–H291": 1.64, "Ti290–H291": 1.77}}, {"eV_higher": 0.46, "net_spin_moment_mu_B": 1, "new_bonds_angstrom": {"Si66–Si69": 2.64, "Si69–Ti290": 2.59, "Si78–Ti290": 2.42, "Si82–Ti290": 2.52, "Si85–H291": 1.55, "Si86–Ti290": 2.94, "Ge87–Ti290": 2.84, "Si93–Ti290": 3.07, "Si94–Ti290": 2.9, "Ti290–H291": 1.96}, "broken_bonds_angstrom": {"Si69–Si78": 3.17}}, {"eV_higher": 0.84, "net_spin_moment_mu_B": 1, "new_bonds_angstrom": {"Si78–Ti290": 2.59, "Si82–Ti290": 2.55, "Si86–Ti290": 2.94, "Ge87–Ti290": 3.13, "Si94–Ti290": 2.81, "Ti290–H291": 1.7}}]}, "charge −1": {"HSE06": [{"eV_higher": 0.04, "net_spin_moment_mu_B": 0, "new_bonds_angstrom": {"Si69–Ti290": 2.52, "Si82–Ti290": 2.52, "Ti290–H291": 1.71}}], "r²SCAN": [{"eV_higher": 0.03, "net_spin_moment_mu_B": 0, "new_bonds_angstrom": {"Si82–Ti290": 2.52, "Si85–Ti290": 2.53, "Ti290–H291": 1.74}}, {"eV_higher": 0.56, "net_spin_moment_mu_B": 2, "new_bonds_angstrom": {"Si50–Ti290": 2.91, "Si58–Ti290": 2.62, "Si61–Ti290": 2.59, "Si65–Ti290": 3.0, "Si66–Ti290": 2.53, "Si68–Ti290": 2.91, "Si69–Ti290": 2.47, "Ge74–Ti290": 2.55, "Si82–Ti290": 2.58, "Si85–H291": 1.49}}, {"eV_higher": 0.72, "net_spin_moment_mu_B": 0, "new_bonds_angstrom": {"Si50–Ti290": 2.81, "Si58–Ti290": 2.6, "Si61–Ti290": 2.58, "Si65–Ti290": 2.93, "Si66–Ti290": 2.48, "Si68–Ti290": 2.94, "Si69–Ti290": 2.49, "Ge74–Ti290": 2.48, "Si82–Ti290": 2.61, "Si85–H291": 1.49}}, {"eV_higher": 0.78, "net_spin_moment_mu_B": 0, "new_bonds_angstrom": {"Si66–Ti290": 2.71, "Si69–Si72": 2.52, "Si69–Ti290": 2.74, "Si82–Ti290": 2.59, "Ti290–H291": 1.7}, "broken_bonds_angstrom": {"Si72–Si78": 3.66}}, {"eV_higher": 1.19, "net_spin_moment_mu_B": 0, "new_bonds_angstrom": {"Si69–Ti290": 2.57, "Si78–Ti290": 2.42, "Si82–Ti290": 2.53, "Si85–H291": 1.6, "Si86–Ti290": 2.89, "Ge87–Ti290": 2.87, "Si94–Ti290": 2.75, "Ti290–H291": 1.9}, "broken_bonds_angstrom": {"Si69–Si78": 3.13}}]}}, "charges_tried_and_not_held_with_the_passivant": {"r²SCAN": {"+3": "a hole lay in the stack's own filled states, wholly or in part", "+2": "a hole lay in the stack's own filled states, wholly or in part", "−2": "the charge or a change of bonds went elsewhere in the stack", "−3": "an electron lay in the stack's own empty states, wholly or in part", "−4": "the charge or a change of bonds went elsewhere in the stack"}}, "run_times": ["r²SCAN relaxation in our DFT code, 18 runs (289 to 290 atoms): 197 to 582 s each on 16 vCPUs (AMD EPYC, Intel Xeon).", "search of the defect's forms with the learned potential PET-MAD, 6 runs (289 to 290 atoms): 193 to 864 s each on 16 vCPUs (AMD EPYC, Intel Xeon).", "r²SCAN single point with a search for lower states in our DFT code, 4 runs (289 to 290 atoms): 242 to 362 s each on 32 vCPUs (AMD EPYC).", "r²SCAN rough single points on the proposed forms in our DFT code, 15 runs (289 to 290 atoms): 135 to 615 s each on 16 vCPUs (AMD EPYC, Intel Xeon).", "r²SCAN relaxation in our DFT code, 93 runs (289 to 290 atoms): 16 to 83 s each on one H100.", "relaxations with a learned potential, and not DFT, 16 runs (289 to 290 atoms): 3 to 18 s each on one shared H100.", "r²SCAN single point with a search for lower states in our DFT code, 5 runs (289 to 290 atoms): 25 to 38 s each on one H100.", "HSE06 relaxation in our DFT code (289 atoms): 642 s on 32 vCPUs (AMD EPYC).", "HSE06 single point with a search for lower states in our DFT code, 3 runs (289 to 290 atoms): 76 to 87 s each on one H200.", "HSE06 relaxation in our DFT code, 11 runs (289 to 290 atoms): 22 to 108 s each on one H100.", "HSE06 single point with a search for lower states in our DFT code, 6 runs (289 to 290 atoms): 86 to 149 s each on one H100.", "HISS single point with a search for lower states in our DFT code, 6 runs (289 to 290 atoms): 105 to 279 s each on one H100.", "TASK single point with a search for lower states in our DFT code, 5 runs (289 to 290 atoms): 26 to 41 s each on one H100.", "TASK single point with a search for lower states in our DFT code (289 atoms): 222 s on 32 vCPUs (AMD EPYC).", "r²SCAN displacements of hydrogen in our DFT code (290 atoms): 1,228 s on 16 vCPUs (Intel Xeon 6975P-C).", "r²SCAN relaxation in our DFT code, 6 runs (290 atoms): 275 to 592 s each on 32 vCPUs (AMD EPYC).", "HSE06 relaxation in our DFT code, 3 runs (290 atoms): 25 to 29 s each on one H200."]}